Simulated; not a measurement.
{"formula": "Au5Zn", "space_group": "C2/m", "property": "optical response and colour of a metal", "method": {"name": "r²SCAN", "program": "dft", "known_error": "In our tests on 21 metals, its reflectance near 633 nm missed the measured one by 4 percentage points in the median, but by 19 to 28 in copper, TiN and AuAl₂, and in an earlier test by 38 in VN."}, "notes": ["The spectrum is that of independent particles, without local fields or spin–orbit coupling. The free electrons' damping isn't calculated, but taken as 0.1 eV. The transitions between bands are smeared by 0.1 eV, and their lifetimes, which would smooth peaks and dips, are left out.", "A reflectance is a flat surface's at normal incidence, and the colour is that of its mirror reflection in daylight. They and ε are means over polarisations. The film is free-standing and has that mean ε, and the sunlight is AM1.5G. The sphere is far smaller than the wavelength, and a value for a range is a mean over photon energy.", "r²SCAN puts the filled d bands of Au too high, so any transitions from them begin too low, in a true metal by some tenths of an eV.", "The lowest plasmon is taken as the first energy at which ε₁ rises through zero with an ε₂ under 2, or under 5 if that zero is sharp."], "caution": "The crystal's structure or ground state is in some doubt; see the notes after the results.", "structure": {"cell": {"a": 4.974, "b": 8.83, "c": 4.935, "beta": 109.66}, "sites": [["Au", "2a", 0, 0, 0], ["Au", "4g", 0, 0.3387, 0], ["Au", "4h", 0, 0.1661, 0.5], ["Zn", "2d", 0, 0.5, 0.5]], "relaxed_in": "r²SCAN", "starting_structure": "a calculated one from the Alexandria database"}, "values": {"unscreened_plasma_energy_of_free_electrons_eV": 8.09, "least_unscreened_plasma_energy_over_polarisations_eV": 7.7, "polarisation_of_plasmon_and_onset": "none, as they are those of the mean ε", "lowest_plasmon_eV": null, "interband_onset_eV": null, "reflectance_percent": {"450 nm": 44, "550 nm": 68, "633 nm": 88, "650 nm": 89}, "permittivity_at_633_nm": {"ε1": -14, "ε2": 3.5}, "interband_ε2": {"0.5 eV": 68, "0.75 eV": 30, "1 eV": 18, "1.25 eV": 8.8, "1.5 eV": 5.1, "2 eV": 2.6, "3 eV": 8.4, "5 eV": 4.6}, "plasmonic_quality_−ε1/ε2_at_633_nm": 3.9, "colour_CIELAB": {"L*": 87, "a*": 10, "b*": 24, "C*": 26}, "sunlight_absorbed_by_an_opaque_piece_percent": 20, "daylight_through_a_10_nm_film_percent": 56, "width_of_hyperbolic_range_eV": 0.0, "absorption_of_a_small_sphere_in_water_um2_per_um3": {"400 to 700 nm": 30, "700 to 1350 nm": 1.2}, "mean_interband_ε2_from_800_to_2500_nm": 21}, "ground_state": {"method": "r²SCAN", "program": "dft", "energy_above_hull_meV_per_atom": 24, "magnetic_order": "none"}, "notes_on_the_results": {"notes": ["The free electrons' plasma energy is 8.09 eV (8.4 at 30° from c, 8.1 along b and 7.7 at 50° from a). The mean ε₁ first rises through zero at 5.24 eV, but with an ε₂ of 4.5 that is too damped to count as a plasmon. With such a loss a zero counts only if its width is under a fifth of its energy, and this one's width is more than that energy. The mean ε has no plasmon up to 23 eV.", "Up to 8 eV, the mean ε₂ of the transitions between bands has a local peak of 8.4 at 3.1 eV. It is already over 1 at 0.3 eV, the lowest energy that is looked at, so no onset is given.", "Between 0.5 and 5 eV, a small sphere of it in water absorbs with its most prominent peak at 2.37 eV, where its cross-section for each volume is 50 μm² per μm³ and ε is −4.6 + 3.7i for the polarisation that absorbs most. By 5 eV that cross-section has risen further, to 76. The sphere's plasmon needs ε₁ near −3.5 and a small ε₂.", "From 5.20 eV to 5.31 eV, ε₁ is negative for one polarisation and positive for another, and that is the widest of several such stretches. But to count as hyperbolic it has to be larger in size than ε₂ in both, and no such range is 0.05 eV wide. Within that stretch it comes nearest at 5.26 eV, where ε is −0.06 + 4.6i at 48° from c and 0.07 + 4.2i along b.", "The remaining notes are on the crystal's structure and ground state.", "Another structure of this formula, one from Alexandria in space group Cmmm, lies 14 meV per atom below the crystal."]}, "run_times": {"this_property": ["r²SCAN single point with independent-particle optics (6 atoms, 600 k-points, 86 bands, k·p interpolation between the k-points): 1.7 min on 4 vCPUs (AMD EPYC)."]}}